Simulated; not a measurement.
{"formula": "Pd15InBi4", "space_group": "P4/mmm", "property": "orbital make-up of the electronic states", "method": {"name": "r²SCAN, with Löwdin's projections of the states", "program": "our DFT code", "known_error": "In our tests on 61 crystals, our DFT code and VASP agreed within 0.05 eV on a centre and 1 point on a share nine times in ten, but another choice of orbitals often changes a share by 10 to 60% of itself, and typically moves a centre by 0.1 eV, or by 0.3 for an early metal's d and 0.7 for a metal's p."}, "notes": ["Our DFT code projects the states on free atoms' orbitals, made orthogonal by Löwdin's method, and our own script averages over energy, so counts and shares are approximate.", "A shell's centre is the mean energy of the middle 80% of its filled states, over all its element's atoms, and its marks are the means around their 10% and 90% points. Its count includes its share of the bonds, so a formally empty shell has one too.", "Energies are from the Fermi level, and states are counted down to −12 eV, or −17 for In 5s, In 5p, Bi 6s and Bi 6p. A shell may have gaps between its marks, so its centre is a mean and needn't be a level. Weight in a distant band can pull a mark far out, and the centre too.", "Densities of states are of both spins, and are converged to about 5%, except beside narrow peaks and in dips. Those at the Fermi level are averaged over about 0.1 eV, so beside a steep edge they take in its tail.", "The rest of the states lies in shells that aren't named, such as most elements' outer s, or in no orbital, as between the atoms. Most metals' empty p shells aren't projected on, so their neighbours' counts and shares take in part of that weight.", "These states are calculated without spin–orbit coupling, which would split Bi 6p and In 5p."], "values": {"filled_shells": {"Pd 4d": {"electrons_per_atom": 9.3, "centre_eV": -2.93, "lower_mark_eV": -4.7, "upper_mark_eV": -1.3}, "In 5s": {"electrons_per_atom": 1.2, "centre_eV": -6.1, "lower_mark_eV": -8.0, "upper_mark_eV": -1.0}, "In 5p": {"electrons_per_atom": 1.9, "centre_eV": -3.96, "lower_mark_eV": -6.0, "upper_mark_eV": -1.6}, "Bi 6s": {"electrons_per_atom": 1.7, "centre_eV": -11.54, "lower_mark_eV": -12.8, "upper_mark_eV": -2.8}, "Bi 6p": {"electrons_per_atom": 2.9, "centre_eV": -4.77, "lower_mark_eV": -6.3, "upper_mark_eV": -1.4}}, "states_at_the_fermi_level_per_eV_per_atom": 0.6, "mean_states_per_eV_per_atom_in_ranges_from_the_fermi_level": {"−1.5 to 0 eV": 0.67, "−0.3 to 0 eV": 0.34, "0 to 0.3 eV": 0.73, "0 to 1.5 eV": 0.45}, "shares_at_the_fermi_level_percent": {"Pd 4d": 56, "Bi 6p": 28, "Bi 6s": 2, "In 5p": 2, "In 5s": 1, "the rest": 12}, "states_at_the_fermi_level_per_eV_per_atom_of_its_element": {"Pd 4d": 0.45, "In 5s": 0.064, "In 5p": 0.19, "Bi 6s": 0.053, "Bi 6p": 0.86}}, "structure": {"cell": {"a": 4.09, "c": 20.296}, "sites": [["Pd", "1a", 0, 0, 0], ["Pd", "2e", 0, 0.5, 0.5], ["Pd", "2g", 0, 0, 0.1994], ["Pd", "2g", 0, 0, 0.3993], ["Pd", "4i", 0, 0.5, 0.096], ["Pd", "4i", 0, 0.5, 0.2982], ["In", "1c", 0.5, 0.5, 0], ["Bi", "2h", 0.5, 0.5, 0.194], ["Bi", "2h", 0.5, 0.5, 0.3983]], "relaxed_in": "r²SCAN", "starting_structure": "a calculated one from the Alexandria database"}, "ground_state": {"method": "r²SCAN", "program": "our DFT code", "energy_above_hull_meV_per_atom": 16, "magnetic_order": "none"}, "notes_on_the_results": {"notes": ["Within 1.5 eV of the Fermi level the density of states, per eV and atom and averaged over about 0.1 eV, is highest (1.50) at the lower end of that range. Within 1.5 eV of the Fermi level it is lowest (0.15) at −0.40 eV."]}, "run_times": {"this_property": ["Our DFT code, r²SCAN single point with density of states (20 atoms, 243 k-points, 1,024-point k-mesh for the density of states): 1.8 min on 16 vCPUs (Intel Xeon)."]}}